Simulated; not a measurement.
{"formula": "KTl3Be2F8", "space_group": "P-3m1", "property": "electric field gradients and quadrupole couplings", "method": {"name": "r²SCAN", "program": "dft", "known_error": "In our tests on 74 crystals, 83 quadrupole couplings of various elements lay typically 10% from the measured ones, and within 25% four times in five, though small ones can be far off."}, "notes": ["The gradients are for atoms at rest. Vzz is the tensor's principal value of largest size. A coupling is the size of eQVzz/h, for the isotope's tabulated quadrupole moment Q (Stone, IAEA, INDC(NDS)-0833, 2021). A site's number counts its element's sites in the structure's order.", "Spin–orbit coupling is left out, which can move the gradients at and beside Tl. In our tests it moved some heavy elements' by next to nothing, and Bi's in Bi₂Se₃ by over half.", "We haven't compared a gradient at Tl1 and Tl2 with measurement, so the known error doesn't cover it.", "The remaining notes are on the crystal's structure and ground state.", "Without spin–orbit coupling, the gap in r²SCAN of a halide of Tl or Pb is typically about 10% too narrow.", "With spin–orbit coupling a gap in r²SCAN is usually too narrow, so it needn't be nearer the real one than the gap without."], "values": {"sites": {"K": {"Vzz_1e21_V_per_m2": -2.5, "asymmetry": 0.0, "Vzz_axis": "along c", "isotope": "39K", "quadrupole_coupling_size_MHz": 3.65, "highest_NQR_line_MHz": 1.82}, "Tl1": {"Vzz_1e21_V_per_m2": -5.98, "asymmetry": 0.0}, "Tl2": {"Vzz_1e21_V_per_m2": -7.93, "asymmetry": 0.0}, "Be": {"Vzz_1e21_V_per_m2": -0.054, "asymmetry": 0.0, "isotope": "9Be", "quadrupole_coupling_size_MHz": 0.069, "highest_NQR_line_MHz": 0.035}, "F1": {"Vzz_1e21_V_per_m2": 7.36, "asymmetry": 0.0}, "F2": {"Vzz_1e21_V_per_m2": 4.28, "asymmetry": 0.32}}}, "structure": {"cell": {"a": 5.819, "c": 7.861}, "sites": [["K", "1a", 0, 0, 0], ["Tl", "1b", 0, 0, 0.5], ["Tl", "2d", "1/3", "2/3", 0.1976], ["Be", "2d", "1/3", "2/3", 0.706], ["F", "2d", "1/3", "2/3", 0.5096], ["F", "6i", 0.1883, 0.8117, 0.7748]], "relaxed_in": "r²SCAN", "starting_structure": "a calculated one, made by putting other elements into a structure from the Materials Project or the Crystallography Open Database and relaxing it with the learned potential PET-OMat"}, "ground_state": {"method": "r²SCAN", "program": "dft", "energy_above_hull_meV_per_atom": 14, "magnetic_order": "none"}, "run_times": {"this_property": ["r²SCAN single point with electric field gradients (14 atoms, 240 k-points): 13 s on 4 vCPUs (Intel Xeon)."]}}